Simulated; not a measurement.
{"formula": "Mg3SeO6", "space_group": "R-3", "property": "effective masses", "method": {"name": "r²SCAN without spin–orbit coupling or phonons, as the bare bands' conductivity masses, averaged over each edge's carriers at 300 K", "program": "The DFT code and BoltzTraP2 26.3.1", "known_error": "We have no test on bands as narrow as its holes', whose masses depend strongly on the functional, and whose real carriers often hop as small polarons, while in our tests the electrons' masses of 12 semiconductors were 8% off HSE06's."}, "notes": ["A carrier's mass is the harmonic mean over directions.", "The distance to the next band is the least at one k-point, among the states within 0.1 eV of the edge.", "Coordinates of k are in the reciprocal axes of the conventional cell.", "The remaining notes are on the crystal's structure and ground state.", "The gap in r²SCAN is typically 20 to 30% too narrow, by our tests."], "values": {"electron_mass_mₑ": 0.58, "electron_masses_by_direction_mₑ": {"in the ab plane": 0.54, "along c": 0.66}, "electron_density_of_states_mass_mₑ": 0.56, "effective_density_of_conduction_states_at_300_K_per_cm3": 1e+19, "conduction_bottom_at": "Γ", "distance_to_the_next_conduction_band_eV": 0.96, "hole_mass_mₑ": 6.4, "hole_masses_by_direction_mₑ": {"in the ab plane": 6.1, "along c": 6.9}, "hole_density_of_states_mass_mₑ": 13, "effective_density_of_valence_states_at_300_K_per_cm3": 1.2e+21, "valence_top_at": "zone-boundary point k = (0.5, 0.5, 0)", "distance_to_the_next_valence_band_eV": 0.12}, "structure": {"cell": {"a": 8.381, "c": 10.038}, "sites": [["Mg", "18f", 0.0419, 0.2658, 0.2085], ["Se", "3a", 0, 0, 0], ["Se", "3b", 0, 0, 0.5], ["O", "18f", 0.0279, 0.1825, 0.8913], ["O", "18f", 0.0297, 0.1934, 0.4023]], "relaxed_in": "r²SCAN", "starting_structure": "a calculated one from the Alexandria database"}, "ground_state": {"method": "r²SCAN", "program": "dft", "energy_above_hull_meV_per_atom": 14, "magnetic_order": "none"}, "run_times": {"this_property": ["r²SCAN single point with band energies, 5 runs (20 atoms, 54 k-points): from 9 s (bands at 46 k-points) to 19 s (bands at 320 k-points) on 16 vCPUs (AMD EPYC), summing to 65 s.", "BoltzTraP2, band interpolation and Boltzmann transport (20 atoms, 7 bands, 536 irreducible k-points): 10 s on 4 vCPUs (AMD EPYC).", "Together these used 18 vCPU-minutes."]}}